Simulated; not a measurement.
{"formula": "YPd2Si2", "space_group": "I4/mmm", "property": "pair of antisites", "of": {"defect": "Pd and Si on each other's sites", "charge": 0}, "method": {"name": "r²SCAN supercell, relaxed in a fixed cell", "program": "dft", "known_error": "It wasn't checked against measurement; in our tests larger cells changed it by up to 0.52 eV, and may change it by more where the two atoms aren't neighbours or leave their sites."}, "notes": ["Two nearby atoms of unlike elements, from among Pd, Si and Y, were exchanged in a supercell of 50 atoms that repeats every 9.3 Å, and all atoms were relaxed in the fixed cell."], "structure": {"cell": {"a": 4.137, "c": 9.916}, "sites": [["Y", "2a", 0, 0, 0], ["Pd", "4d", 0, 0.5, 0.25], ["Si", "4e", 0, 0, 0.3828]], "relaxed_in": "r²SCAN", "starting_structure": "a calculated one from the Materials Project"}, "values": {"energy_to_exchange_two_nearby_atoms_eV": 1.77}, "ground_state": {"method": "r²SCAN", "program": "dft", "energy_above_hull_meV_per_atom": 0, "magnetic_order": "none"}, "notes_on_the_results": {"notes": ["The cheapest pair that stays exchanged is Pd–Si (2.45 Å), whose exchange takes 1.77 eV.", "The mean distance to the atoms that were nearest to each site goes from 2.45 to 2.45 Å with Si on Pd's site (3 Si and 1 Pd) and from 2.43 to 2.57 Å with Pd on Si's site (2 Si and 3 Pd, which end at 2.29 to 2.75 Å).", "A learned potential (PET-OMat) gave DFT its first guesses, and found no other low minimum by pushing the atoms around this pair, leaving aside any in which it goes back. Also relaxed: Si–Y (3.80 Å) from a pushed guess, 5.15 eV higher; Si–Y (3.80 Å) from its first guess, 5.18 eV higher. Si–Y (3.15 Å) doesn't count, since on relaxing one of the two atoms goes back to its own site. A further pair was relaxed only with that potential, which puts Pd–Y (3.23 Å) higher, though it can misrank them."]}, "run_times": {"this_property": ["The learned potential PET-OMat, relaxations of a supercell with an antisite pair, 2 runs (50 atoms): 28 s (3 defect positions) and 37 s (1 defect position) on 16 vCPUs (Intel Xeon).", "r²SCAN relaxation in a fixed cell, 6 runs (50 atoms, 3×3×3 k-mesh): from 30 s to 2.3 min (both of those: 4 steps) on 16 vCPUs, summing to 7.2 min.", "r²SCAN single point, 12 runs: from 34 s (5 atoms, 1,750 k-points) to 6.1 min (50 atoms, 175 k-points) on 16 vCPUs, summing to 23 min.", "r²SCAN single point (5 atoms, 270 k-points): 12 s on 4 vCPUs (Intel Xeon).", "Together these used 8.4 vCPU-hours.", "Its runs, timed or not, include those on the perfect crystal."]}}